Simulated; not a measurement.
{"formula": "AgAu5Al2", "space_group": "Immm", "property": "optical response and colour of a metal", "method": {"name": "r²SCAN", "program": "dft", "known_error": "In our tests on 21 metals, its reflectance near 633 nm missed the measured one by 4 percentage points in the median, but by 19 to 28 in copper, TiN and AuAl₂, and in an earlier test by 38 in VN."}, "notes": ["The spectrum is that of independent particles, without local fields or spin–orbit coupling. The free electrons' damping isn't calculated, but taken as 0.1 eV. The transitions between bands are smeared by 0.1 eV, and their lifetimes, which would smooth peaks and dips, are left out.", "A reflectance is a flat surface's at normal incidence, and the colour is that of its mirror reflection in daylight. They and ε are means over polarisations. The film is free-standing and has that mean ε, and the sunlight is AM1.5G. The sphere is far smaller than the wavelength, and a value for a range is a mean over photon energy.", "r²SCAN puts the filled d bands of Au too high, so any transitions from them begin too low, in a true metal by some tenths of an eV.", "The lowest plasmon is taken as the first energy at which ε₁ rises through zero with an ε₂ under 2, or under 5 if that zero is sharp."], "values": {"unscreened_plasma_energy_of_free_electrons_eV": 7.06, "least_unscreened_plasma_energy_over_polarisations_eV": 6.66, "polarisation_of_plasmon_and_onset": "along c", "lowest_plasmon_eV": null, "interband_onset_eV": null, "reflectance_percent": {"450 nm": 63, "550 nm": 70, "633 nm": 75, "650 nm": 76}, "permittivity_at_633_nm": {"ε1": -17, "ε2": 14}, "interband_ε2": {"0.5 eV": 63, "0.75 eV": 50, "1 eV": 34, "1.25 eV": 25, "1.5 eV": 20, "2 eV": 13, "3 eV": 7.6, "5 eV": 4.8}, "plasmonic_quality_−ε1/ε2_at_633_nm": 1.2, "colour_CIELAB": {"L*": 87, "a*": 1, "b*": 6, "C*": 6}, "sunlight_absorbed_by_an_opaque_piece_percent": 24, "daylight_through_a_10_nm_film_percent": 29, "width_of_hyperbolic_range_eV": 0.0, "absorption_of_a_small_sphere_in_water_um2_per_um3": {"400 to 700 nm": 20, "700 to 1350 nm": 2.9}, "mean_interband_ε2_from_800_to_2500_nm": 36}, "structure": {"cell": {"a": 3.088, "b": 8.247, "c": 10.796}, "sites": [["Ag", "2a", 0, 0, 0], ["Au", "2d", 0.5, 0, 0.5], ["Au", "8l", 0, 0.2401, 0.3667], ["Al", "4j", 0.5, 0, 0.2567]], "relaxed_in": "r²SCAN", "starting_structure": "a calculated one from the Alexandria database"}, "ground_state": {"method": "r²SCAN", "program": "dft", "energy_above_hull_meV_per_atom": 96, "magnetic_order": "none"}, "notes_on_the_results": {"notes": ["The free electrons' plasma energy is 7.06 eV (6.7 along a, 7.1 along b and 7.4 along c). The plasmon is given for light polarised along c, where the crystal conducts best. That polarisation's ε₁ first rises through zero at 5.41 eV, but with an ε₂ of 4.8 that is too damped to count as a plasmon. With such a loss a zero counts only if its width is under a fifth of its energy, and this one's width is more than that energy. That polarisation has no plasmon up to 22 eV.", "For light polarised along c, the ε₂ of the transitions between bands is already over 1 at 0.3 eV, the lowest energy that is looked at, so no onset is given.", "At 633 nm, depending on the polarisation, it reflects 76% along a, 78% along b and 71% along c, a contrast of 7 points.", "The absorption of a small sphere of it in water has no strong, clear peak between 0.5 and 5 eV, but rises to 82 μm² per μm³ by 5 eV. The sphere's plasmon needs ε₁ near −3.5 and a small ε₂.", "From 5.92 eV to 6.40 eV, ε₁ is negative for one polarisation and positive for another, and that is the widest of several such stretches. But to count as hyperbolic it has to be larger in size than ε₂ in both, and no such range is 0.05 eV wide. Within that stretch it comes nearest at 6.20 eV, where ε is 0.36 + 3.9i along a, 0.20 + 4.1i along b and −0.16 + 4.6i along c."]}, "run_times": {"this_property": ["r²SCAN single point with independent-particle optics (8 atoms, 432 k-points, 216-point k-mesh for the optics, 104 bands, k·p interpolation between the k-points): 81 s on 4 vCPUs (Intel Xeon)."]}}